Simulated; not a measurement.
{"formula": "Ba2YSe3", "space_group": "P-3m1", "property": "orbital make-up of the electronic states", "method": {"name": "r²SCAN+rVV10, with Löwdin's projections of the states", "program": "our DFT code", "known_error": "In our tests on 61 crystals, our DFT code and VASP agreed within 0.05 eV on a centre and 1 point on a share nine times in ten, but another choice of orbitals often changes a share by 10 to 60% of itself, and typically moves a centre by 0.1 eV, or by 0.3 for an early metal's d and 0.7 for a metal's p."}, "notes": ["Our DFT code projects the states on free atoms' orbitals, made orthogonal by Löwdin's method, and our own script averages over energy, so counts and shares are approximate.", "A shell's centre is the mean energy of the middle 80% of its filled states, over all its element's atoms, and its marks are the means around their 10% and 90% points. Its count includes its share of the bonds, so a formally empty shell has one too.", "Energies are from the Fermi level, and states are counted down to −17 eV. A shell may have gaps between its marks, so its centre is a mean and needn't be a level. Weight in a distant band can pull a mark far out, and the centre too.", "Densities of states are of both spins, and are converged to about 5%, except beside narrow peaks and in dips. Those at the Fermi level are averaged over about 0.1 eV, so beside a steep edge they take in its tail.", "The rest of the states lies in shells that aren't named, such as most elements' outer s, or in no orbital, as between the atoms. Most metals' empty p shells aren't projected on, so their neighbours' counts and shares take in part of that weight.", "The empty d shell of Ba is projected on for the shares, and not for the counts.", "The d shells of Ba and Y are wide enough to take in part of the neighbours' states, so their weight in the filled states and at the Fermi level can be too high.", "These states are calculated without spin–orbit coupling, which would split Ba 5p and Se 4p."], "structure": {"cell": {"a": 4.374, "c": 11.176}, "sites": [["Ba", "2d", "1/3", "2/3", 0.3226], ["Y", "1a", 0, 0, 0], ["Se", "1b", 0, 0, 0.5], ["Se", "2d", "1/3", "2/3", 0.8634]], "relaxed_in": "r²SCAN+rVV10", "starting_structure": "a calculated one from the Open Quantum Materials Database"}, "values": {"filled_shells": {"Ba 5p": {"electrons_per_atom": 6.0, "centre_eV": -14.36, "lower_mark_eV": -15.2, "upper_mark_eV": -13.3}, "Y 4d": {"electrons_per_atom": 2.0, "centre_eV": null, "lower_mark_eV": null, "upper_mark_eV": -0.2}, "Se 4p": {"electrons_per_atom": 5.1, "centre_eV": -4.01, "lower_mark_eV": -5.2, "upper_mark_eV": -3.1}}, "states_at_the_fermi_level_per_eV_per_atom": 0.27, "mean_states_per_eV_per_atom_in_ranges_from_the_fermi_level": {"−1.5 to 0 eV": 0.11, "−0.3 to 0 eV": 0.26, "0 to 0.3 eV": 0.39, "0 to 1.5 eV": 0.55}, "shares_at_the_fermi_level_percent": {"Y 4d": 50, "Ba 5d": 37, "Se 4p": 7, "the rest": 6}, "states_at_the_fermi_level_per_eV_per_atom_of_its_element": {"Ba 5d": 0.3, "Y 4d": 0.83, "Se 4p": 0.037}}, "ground_state": {"method": "r²SCAN+rVV10", "program": "our DFT code", "energy_above_hull_meV_per_atom": 29, "magnetic_order": "none"}, "notes_on_the_results": {"notes": ["Part of Y 4d lies far down, among the s bands, which pull its lower mark down to −11.2 eV, and can pull its centre too, which comes out at −3.87 eV, so neither is given as a value.", "Within 1.5 eV of the Fermi level the density of states, per eV and atom and averaged over about 0.1 eV, is highest (0.79) at +1.45 eV. Unaveraged, it is under 0.002, as in a gap or a very light band, from about −2.69 to −0.89 eV."]}, "run_times": {"this_property": ["Our DFT code, r²SCAN+rVV10 single point with density of states, 2 runs (6 atoms, 324 k-points, 1,734-point k-mesh for the density of states): 15 to 16 s each on 16 vCPUs (AMD EPYC).", "Of these, the runs added for the analysis of the shells (methods run: r²SCAN+rVV10) used 4.3 vCPU-minutes.", "Of these, the runs added for the analysis of the Fermi level (methods run: r²SCAN+rVV10) used 4.0 vCPU-minutes.", "A calculation may also rest on runs that weren't added for it."]}}